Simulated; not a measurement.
{"formula": "CaLaRh2As2", "space_group": "Imm2", "property": "electric field gradients and quadrupole couplings", "method": {"name": "r²SCAN", "program": "dft", "known_error": "In our tests on 74 crystals, 83 quadrupole couplings of various elements lay typically 10% from the measured ones, and within 25% four times in five, though small ones can be far off."}, "notes": ["The gradients are for atoms at rest. Vzz is the tensor's principal value of largest size. A coupling is the size of eQVzz/h, for the isotope's tabulated quadrupole moment Q (Stone, IAEA, INDC(NDS)-0833, 2021). A site's number counts its element's sites in the structure's order."], "caution": "Some of these results are doubtful; see the notes after them.", "values": {"sites": {"Ca": {"Vzz_1e21_V_per_m2": -0.52, "asymmetry": 0.03, "isotope": "43Ca", "quadrupole_coupling_size_MHz": 0.513, "highest_NQR_line_MHz": 0.11}, "La": {"Vzz_1e21_V_per_m2": 2.51, "asymmetry": 0.09, "isotope": "139La", "quadrupole_coupling_size_MHz": 12.5, "highest_NQR_line_MHz": 2.68}, "Rh1": {"Vzz_1e21_V_per_m2": 6.47, "asymmetry": 0.59}, "Rh2": {"Vzz_1e21_V_per_m2": 8.22, "asymmetry": 0.38}, "As1": {"Vzz_1e21_V_per_m2": 1.72, "asymmetry": 0.44, "Vzz_axis": "along b", "isotope": "75As", "quadrupole_coupling_size_MHz": 12.9, "highest_NQR_line_MHz": 6.67}, "As2": {"Vzz_1e21_V_per_m2": 1.64, "asymmetry": 0.1, "Vzz_axis": "along c (towards a neighbouring Rh)", "isotope": "75As", "quadrupole_coupling_size_MHz": 12.3, "highest_NQR_line_MHz": 6.17}}}, "structure": {"cell": {"a": 4.193, "b": 4.238, "c": 14.498}, "sites": [["Ca", "2a", 0, 0, 0], ["La", "2b", 0, 0.5, 0.2476], ["Rh", "2a", 0, 0, 0.584], ["Rh", "2b", 0, 0.5, 0.8336], ["As", "2a", 0, 0, 0.4185], ["As", "2b", 0, 0.5, 0.6656]], "relaxed_in": "r²SCAN", "starting_structure": "a calculated one from the Open Quantum Materials Database"}, "ground_state": {"method": "r²SCAN", "program": "dft", "energy_above_hull_meV_per_atom": 24, "magnetic_order": "none"}, "notes_on_the_results": {"notes": ["By Löwdin's projections, As1's p orbital along the axis of Vzz holds 1.32 electrons, and the two across it 1.24 each on average; As2's p orbital along the axis of Vzz holds 1.22 electrons, and the two across it 1.25 each on average. These counts move charge from anions to cations, so they compare only between sites with like neighbours, and to about 0.03 electron. In our tests an imbalance of under 0.2 electron followed the gradient poorly.", "At Ca, La, Rh1 and Rh2, a coarser mesh of k-points may change the gradient by up to a quarter, or by 0.04 × 10²¹ V/m² where it is small."]}, "run_times": {"this_property": ["r²SCAN single point with electric field gradients, 2 runs (6 atoms): 22 s (1,728 k-points) and 28 s (3,087 k-points) on 16 vCPUs (AMD EPYC).", "r²SCAN single point (6 atoms, 768 k-points): 52 s on 4 vCPUs (AMD EPYC).", "Together these used 17 vCPU-minutes."]}}